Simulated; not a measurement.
{"formula": "Mg3HfZr", "space_group": "P6_3mc", "property": "plasma frequency and Fermi velocity", "method": {"name": "r²SCAN", "program": "The DFT code and BoltzTraP2 26.3.1", "known_error": "In our tests on 28 metals, its plasma frequencies missed the measured ones by 13% in the median and were mostly too high, most of all in the magnets Fe and FeSn, at 1.7 and 2.6 times the measured."}, "notes": ["BoltzTraP2 interpolated the bands from 1280 irreducible k-points. The sums over the Fermi surface are at 300 K, without spin–orbit coupling. The plasma frequency is Drude's, unscreened. All electrons are taken to have one mean free path λ, which isn't calculated. Correlations that make electrons heavier are left out."], "values": {"plasma_frequency_eV": 3.64, "rms_fermi_velocity_1e5_m_per_s": 4.26, "resistivity_times_mean_free_path_1e-16_ohm_m2": 17.2, "lowest_plasma_frequency_eV": 2.54, "highest_plasma_frequency_eV": 4.08, "resistivity_times_mean_free_path_along_best_axis_1e-16_ohm_m2": 13.9, "resistivity_times_mean_free_path_along_worst_axis_1e-16_ohm_m2": 32.4}, "structure": {"cell": {"a": 3.072, "c": 27.074}, "sites": [["Mg", "2a", 0, 0, 0], ["Mg", "2b", "1/3", "2/3", 0.0987], ["Mg", "2b", "1/3", "2/3", 0.8012], ["Hf", "2b", "1/3", "2/3", 0.4011], ["Zr", "2a", 0, 0, 0.1991]], "relaxed_in": "r²SCAN", "starting_structure": "a calculated one from the Alexandria database"}, "ground_state": {"method": "r²SCAN", "program": "dft", "energy_above_hull_meV_per_atom": 107, "magnetic_order": "none"}, "notes_on_the_results": {"notes": ["The plasma frequency is 4.08 eV in the ab plane and 2.54 along c, with a root mean square of 3.64. On their own k-mesh, these sums have 0.62 states per eV and atom at the Fermi level.", "The resistivity times λ is 13.9 × 10⁻¹⁶ Ω m² in the ab plane and 32.4 along c, with a harmonic mean of 17.2."]}, "run_times": {"this_property": ["r²SCAN single point with band energies (10 atoms, 338 k-points, bands at 54 k-points): 44 s on 4 vCPUs (Intel Xeon).", "r²SCAN single point with band energies, 8 runs (10 atoms, 338 k-points): from 25 s (bands at 96 k-points) to 3.5 min (bands at 1,280 k-points) on 16 vCPUs (Intel Xeon), summing to 8.9 min.", "BoltzTraP2, band interpolation and Boltzmann transport, 5 runs (10 atoms): from 4 s (10 bands, 54 irreducible k-points) to 25 s (11 bands, 1,280 irreducible k-points) on 4 vCPUs (AMD EPYC), summing to 46 s.", "Together these used 2.5 vCPU-hours."]}}